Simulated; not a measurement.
{"formula": "KPbAs", "space_group": "P6_3mc", "property": "electric field gradients and quadrupole couplings", "method": {"name": "r²SCAN+rVV10", "program": "dft", "known_error": "In our tests on 74 crystals, 83 quadrupole couplings of various elements lay typically 10% from the measured ones, and within 25% four times in five, though small ones can be far off."}, "notes": ["The gradients are for atoms at rest. Vzz is the tensor's principal value of largest size. A coupling is the size of eQVzz/h, for the isotope's tabulated quadrupole moment Q (Stone, IAEA, INDC(NDS)-0833, 2021).", "Spin–orbit coupling is left out, which can move the gradients at and beside Pb. In our tests it moved some heavy elements' by next to nothing, and Bi's in Bi₂Se₃ by over half.", "We haven't compared a gradient at Pb with measurement, so the known error doesn't cover it.", "The remaining notes are on the crystal's structure and ground state.", "The ground state's two gaps alone don't show whether spin–orbit coupling has inverted the bands.", "Without spin–orbit coupling, the gap in r²SCAN+rVV10 of a compound of Pb, Bi or Po can be far wider than the real one, as it is in PbTe and Bi₂Te₃.", "With spin–orbit coupling a gap in r²SCAN+rVV10 is usually too narrow, unless the bands are inverted, so it needn't be nearer the real one than the gap without."], "structure": {"cell": {"a": 4.272, "c": 12.326}, "sites": [["K", "2b", "1/3", "2/3", 0], ["Pb", "2a", 0, 0, 0.2204], ["As", "2b", "1/3", "2/3", 0.3306]], "relaxed_in": "r²SCAN+rVV10", "starting_structure": "a calculated one from the Alexandria database"}, "values": {"sites": {"K": {"Vzz_1e21_V_per_m2": -0.42, "asymmetry": 0.0, "isotope": "39K", "quadrupole_coupling_size_MHz": 0.619, "highest_NQR_line_MHz": 0.309}, "Pb": {"Vzz_1e21_V_per_m2": -25.3, "asymmetry": 0.0}, "As": {"Vzz_1e21_V_per_m2": -7.6, "asymmetry": 0.0, "Vzz_axis": "along c", "isotope": "75As", "quadrupole_coupling_size_MHz": 57.1, "highest_NQR_line_MHz": 28.6}}}, "ground_state": {"method": "r²SCAN+rVV10", "program": "dft", "energy_above_hull_meV_per_atom": 0, "magnetic_order": "none"}, "notes_on_the_results": {"notes": ["By Löwdin's projections, As's p orbital along the axis of Vzz holds 1.43 electrons, and the two across it 1.22 each on average. These counts move charge from anions to cations, so they compare only between sites with like neighbours, and to about 0.03 electron. In our tests such counts followed large changes of a gradient, but not always those of about 10%."]}, "run_times": {"this_property": ["r²SCAN+rVV10 single point with electric field gradients (6 atoms, 243 k-points): 20 s on 4 vCPUs (Intel Xeon).", "r²SCAN+rVV10 single point (6 atoms, 243 k-points): 40 s on 4 vCPUs (Intel Xeon).", "Together these used 4.0 vCPU-minutes."]}}